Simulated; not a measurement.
{"formula": "MgPtZn", "space_group": "P-62m", "property": "Bader charges", "method": {"name": "r²SCAN, with Bader's analysis of the density", "program": "our DFT code", "known_error": "In our tests on over 100 crystals, our DFT code's and VASP's mean charges of an element differed by 0.01 e in the median, and by about 0.3 e at most, in perchlorates, where our DFT code's match a calculation with all the electrons."}, "notes": ["Sites are numbered by element in the order of the structure's list, and are given only where an element's atoms differ by 0.05 e or more.", "A Bader charge is not an oxidation state: in a salt it's usually smaller, and in an alloy it also counts how the atoms share the space.", "Our own script averages the atoms' charges, and gives any maximum of the density on a bond between two like atoms of a non-metal or metalloid to those atoms.", "Electrons between the atoms, as in an electride, count as an atom's unless the density has a maximum there.", "The values leave out spin–orbit coupling."], "values": {"mean_charges_e": {"Mg": 1.61, "Pt": -1.9, "Zn": 0.28}, "charges_of_unlike_sites_e": {"Pt1": -1.66, "Pt2": -2.01}, "mean_basin_volumes_Å3": {"Mg": 6.0, "Pt": 29.6, "Zn": 14.1}}, "structure": {"cell": {"a": 6.64, "c": 3.911}, "sites": [["Mg", "3f", 0.417, 0, 0], ["Pt", "1a", 0, 0, 0], ["Pt", "2d", "1/3", "2/3", 0.5], ["Zn", "3g", 0.7499, 0, 0.5]], "relaxed_in": "r²SCAN", "starting_structure": "a calculated one from the Alexandria database"}, "ground_state": {"method": "r²SCAN", "program": "our DFT code", "energy_above_hull_meV_per_atom": 25, "magnetic_order": "none"}, "notes_on_the_results": {"notes": ["The remaining notes are on the crystal's structure and ground state.", "The crystal lies 25 meV per atom above another structure of this formula, one built by analogy with a form of MgCoZn, in space group Imma."]}, "run_times": {"this_property": ["Our DFT code, r²SCAN single point with Bader charges (9 atoms, 832 k-points): 45 s on 4 vCPUs (Intel Xeon)."]}}